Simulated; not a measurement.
{"formula": "HgTaI6", "space_group": "C2/m", "property": "relaxed structure and formation energy", "method": {"name": "r²SCAN+rVV10", "program": "our DFT code", "known_error": "On layered crystals in our tests, it missed measured formation enthalpies by 0.08 eV per atom and volumes by 1.9% on average. Its competing phases and elements may have used any of our builds. Put on one zero, their energies agreed within 0.13 meV per atom in nine of ten, but about one magnetic run in fifty ended in another state."}, "notes": ["A learned potential took the relaxation's first steps, and DFT finished it. No distortion of lower symmetry was looked for, except any that an order of spins or orbitals brings, so the crystal may be unstable against one.", "The values with spin–orbit coupling rest on a further run, with no atom moved and the spins started along c. All the others leave it out. In our tests on six compounds, our DFT code and VASP differed by 0.01 eV per atom on average in the coupling's effect on the formation energy.", "The hull is built from a list of measured and predicted phases of these elements, in the same method. Most of those were relaxed by a learned potential and then loosely by DFT, which in a few left the potential's cell as it was.", "In our tests the cohesive energies of 22 transition metals missed by 0.4 eV per atom on average, and a compound carries its elements' errors in proportion.", "A label such as I1 counts that element's sites, in the structure's order.", "Our list of phases has no other structure of this formula, so none was compared.", "Its gap is called direct or indirect in the zone of the magnetic cell, which is twice as large as the crystal's primitive cell and folds its bands.", "Without a U, the gap in r²SCAN+rVV10 of a compound with moments on an open d shell can be several times too narrow.", "The magnetic orders were compared without spin–orbit coupling, which is strong on Ta, and can change which is lowest.", "r²SCAN+rVV10 can choose the wrong magnetic order, or give one to a crystal that really has none."], "caution": "Some of these results are doubtful; see the notes after them.", "values": {"formation_energy_eV_per_atom": -0.415, "energy_above_hull_meV_per_atom": 55, "cohesive_energy_eV_per_atom": 2.64, "band_gap_eV": 0.59, "gap_is_direct": false, "least_direct_gap_eV": 0.64, "density_g_per_cm3": 6.16, "volume_Å3_per_atom": 38.54, "magnetic_order": "antiferromagnetic", "kind_of_order_is_decided_in_this_method": true, "net_moment_μB_per_formula_unit": 0.0, "formation_energy_with_spin_orbit_eV_per_atom": -0.404, "band_gap_with_spin_orbit_eV": 0.58, "dimensions_of_bonding": 2, "is_polar": false, "nearest_neighbours_Å": {"Ta–I": 2.73, "Hg–I": 2.97}, "neighbours": {"Hg": "6 I (4 at 2.97 and 2 at 3.37 Å)", "Ta": "6 I (2 at 2.73 and 4 at 2.78 Å) [TaI₆ octahedron]", "I1": "1 Ta at 2.73 Å and 1 Hg at 3.37 Å (Ta–I–Hg 179°)", "I2": "1 Ta at 2.78 Å and 1 Hg at 2.97 Å (Ta–I–Hg 93°)"}, "lowest_mixture_of_other_formulas": [{"formula": "TaI5", "space_group": "Pnma", "share_of_atoms": 0.75, "formation_energy_eV_per_atom": -0.528, "structure_is_from": "the Materials Project"}, {"formula": "HgI", "space_group": "I4/mmm", "share_of_atoms": 0.25, "formation_energy_eV_per_atom": -0.295, "structure_is_from": "the Materials Project"}], "energy_above_that_mixture_meV_per_atom": 55}, "structure": {"cell": {"a": 7.431, "b": 12.093, "c": 7.353, "beta": 111.04}, "sites": [["Hg", "2a", 0, 0, 0], ["Ta", "2d", 0, 0.5, 0.5], ["I", "4i", 0.2731, 0, 0.7205], ["I", "8j", 0.231, 0.3369, 0.738]], "relaxed_in": "r²SCAN+rVV10", "before_relaxation": {"source": "a calculated one from the Alexandria database", "space_group": "C2/m", "cell": {"a": 7.761, "b": 13.011, "c": 7.723, "beta": 112.36}, "sites": [["Hg", "2a", 0, 0, 0], ["Ta", "2d", 0, 0.5, 0.5], ["I", "4i", 0.2853, 0, 0.7107], ["I", "8j", 0.2269, 0.3481, 0.7302]]}}, "notes_on_the_results": {"notes": ["Through its 6 I, Hg shares edges with 2 Ta, and corners with 2 Ta. Through its 6 I, Ta shares edges with 2 Hg, and corners with 2 Hg.", "The strongest bonds, judged by their lengths, form layers, and the shortest contact between those is I–I at 4.09 Å.", "The formation energy is relative to solid Hg, bcc Ta and solid I₂.", "Spin–orbit coupling changes the gap by at most a third, and on average narrows the direct gaps by under a third of the least one, so the bands are taken not to be inverted by it. Its band edges weren't searched for again with spin–orbit coupling, so its gap with that may be too wide."]}, "run_times": {"relaxation_and_ground_state": ["The learned potential PET-MAD, first guess at the structure, which DFT may not use (8 atoms): 21 s on 4 vCPUs (Intel Xeon).", "Our DFT code, r²SCAN+rVV10 single point, 7 runs (8 atoms): from 9 s (100 k-points, light settings) to 17 s (128 k-points, light settings) on 4 vCPUs (Intel Xeon), summing to 89 s.", "Our DFT code, r²SCAN+rVV10 single point, 14 runs (spin-polarised, light settings): from 8 s (8 atoms, 100 k-points) to 18 s (16 atoms, 48 k-points) on 16 vCPUs, summing to 2.8 min.", "Our DFT code, r²SCAN+rVV10 relaxation, 9 runs: from 14 s (8 atoms, 135 k-points, spin-polarised, 5 steps) to 48 s (8 atoms, 288 k-points, spin-polarised, 5 steps) on 16 vCPUs, summing to 4.6 min.", "Our DFT code, r²SCAN+rVV10 relaxation, 3 runs (spin-polarised): from 6.3 min (8 atoms, 135 k-points, 6 steps) to 7.9 min (16 atoms, 30 k-points, 7 steps) on 16 vCPUs (Intel Xeon), summing to 21 min.", "Our DFT code, r²SCAN+rVV10 relaxation, 2 runs (spin-polarised): 2.6 min (16 atoms, 64 k-points, 2 steps) and 6.8 min (8 atoms, 288 k-points, 6 steps) on 32 vCPUs (Intel Xeon).", "Our DFT code, r²SCAN+rVV10 single point, 3 runs (spin-polarised): from 2.5 min (8 atoms, 288 k-points) to 4.3 min (16 atoms, 75 k-points) on 16 vCPUs (Intel Xeon), summing to 9.5 min.", "Our DFT code, r²SCAN+rVV10 single point with band energies, 5 runs (16 atoms, spin-polarised): from 17 s (24 k-points, bands at 12 k-points) to 86 s (64 k-points, bands at 76 k-points) on 16 vCPUs (Intel Xeon), summing to 4.5 min.", "Our DFT code, r²SCAN+rVV10+SOC single point with band energies (16 atoms, 24 k-points, bands at 12 k-points): 42 s on 16 vCPUs (AMD EPYC).", "Together these used 17 vCPU-hours."]}}